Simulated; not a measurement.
{"formula": "C20H14F4O4", "space_group": "P-1", "property": "spin–orbit splittings at the band edges", "method": {"name": "r²SCAN with spin–orbit coupling", "program": "dft", "known_error": "In our tests on 11 semiconductors with no atom heavier than tellurium, r²SCAN's split-off energies were typically 5% under the measured ones (in Carrier and Wei, arXiv:cond-mat/0403409), while its gaps are usually too narrow, and its spin splittings have had only one test against measurement (Sakano et al., arXiv:1205.3005)."}, "notes": ["The bands, and so the gap, were made self-consistent with spin–orbit coupling, with no atom moved.", "The crystal has an inversion, which with time reversal keeps every level twofold, so no band's spins are split.", "Coordinates of k are in the reciprocal axes of the conventional cell.", "The remaining notes are on the crystal's structure and ground state.", "In a crystal of molecules, the gap in r²SCAN+rVV10 was typically 35 to 45% narrower than by G₀W₀ in our tests."], "values": {"r²SCAN_gap_without_the_coupling_eV": 2.57, "r²SCAN_gap_with_the_coupling_eV": 2.57, "valence_top_at": "zone-boundary point k = (0, 0.5, 0.5)", "conduction_bottom_at": "zone-boundary point k = (0, 0.5, 0.5)", "valence_spin_splitting_meV": 0, "valence_spin_splitting_coefficient_α_eV_Å": 0, "conduction_spin_splitting_meV": 0, "conduction_spin_splitting_coefficient_α_eV_Å": 0}, "structure": {"cell": {"a": 3.893, "b": 10.479, "c": 10.239, "alpha": 79.1, "beta": 84.4, "gamma": 93.12}, "sites": [["C", "2i", 0.0023, 0.3324, 0.0957], ["C", "2i", 0.0161, 0.8824, 0.2803], ["C", "2i", 0.0475, 0.7552, 0.261], ["C", "2i", 0.0768, 0.4395, 0.9989], ["C", "2i", 0.1028, 0.3457, 0.6402], ["C", "2i", 0.1624, 0.0944, 0.6028], ["C", "2i", 0.1627, 0.2111, 0.0831], ["C", "2i", 0.1902, 0.9903, 0.1736], ["C", "2i", 0.3043, 0.2005, 0.5074], ["C", "2i", 0.2812, 0.3282, 0.5221], ["H", "2i", 0.1885, 0.7356, 0.1714], ["H", "2i", 0.1939, -0.0035, 0.587], ["H", "2i", 0.1809, 0.6689, 0.817], ["H", "2i", 0.1736, 0.9675, 0.0747], ["H", "2i", 0.2607, 0.4336, 0.9136], ["H", "2i", 0.3974, 0.4086, 0.4458], ["H", "2i", 0.465, 1.0044, 0.1851], ["O", "2i", 0.0348, 0.1108, 0.1814], ["O", "2i", 0.3839, 0.1995, 0.9945], ["F", "2i", 0.0768, 0.4691, 0.6603], ["F", "2i", 0.476, 0.1794, 0.3931]], "relaxed_in": "r²SCAN+rVV10", "starting_structure": "a measured one from the Crystallography Open Database"}, "ground_state": {"method": "r²SCAN+rVV10", "program": "dft", "energy_above_hull_meV_per_atom": 294, "magnetic_order": "none"}, "notes_on_the_results": {"notes": ["Without the coupling, neither edge is a threefold level that lies clear of the other bands, so no split-off energy is given.", "The remaining notes are on the crystal's structure and ground state.", "Its volume ends 8% smaller than in the measured structure from which it began. The calculation leaves out thermal and zero-point expansion."]}, "run_times": {"this_property": ["r²SCAN single point, 2 runs (42 atoms): 6 s (24 k-points) and 16 s (108 k-points) on 16 vCPUs (AMD EPYC).", "r²SCAN single point with band energies, 2 runs (42 atoms, 24 k-points): 6 s (bands at 17 k-points) and 14 s (bands at 94 k-points) on 16 vCPUs (AMD EPYC).", "r²SCAN+SOC single point with band energies (42 atoms, 24 k-points, with a search for the band edges over many further k-points): 23 s on 16 vCPUs (AMD EPYC).", "Together these used 17 vCPU-minutes."]}}